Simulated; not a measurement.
{"material": "amorphous La₅₅Y₁₇Ba₁₄Si₁₄ oxynitride with 44% N", "family": "amorphous high-κ oxides", "design": {"base": "La", "second": "Si", "second_percent": 14, "third": "Ba", "third_percent": 14, "fourth": "Y", "fourth_percent": 17, "nitrogen": 44}, "nominal_atomic_percent": {"Ba": 6.28, "La": 24.67, "N": 24.26, "O": 30.88, "Si": 6.28, "Y": 7.62}, "method": "One cell of this glass, which learned potentials quenched from the melt and DFT then relaxed. One cell's values scatter about the glass's. Springs kept the hot anions from pairing. So fast a quench leaves more disorder than a real glass has, and the composition may really crystallise or unmix. VASP then calculated the cells in r²SCAN+rVV10 at one k-point, without spin. A cell counts as relaxed if no force is over 0.15 eV/Å. A learned potential proposes how the ions follow a strain or a field, and directions in which it slides are pinned. That can leave one cell's modulus a fifth too high. The moduli are Voigt's averages, an upper bound. Neighbours are counted within 1.32 times the cation's usual distance to its three nearest anions, and their means are over the cations. The mean bond length averages each kind of bond's median. The formation energy is from the elements' crystals and molecules, whose runs had their own cutoff and k-meshes, with no correction. The electrons' responses are plain r²SCAN's. The spectrum is of independent electrons on a finer mesh, with the empty bands raised by HSE06's shift. Tauc's line is fitted where α is 30,000 to 200,000 per cm, and no gap is given where it ends well below the cells' lowest transitions. The index is at 633 nm, from ε∞ in a finite field, with that spectrum's dispersion.", "check_against_measurements": {"summary": "Against measurements on dense films and bulk glasses of oxides and oxynitrides, this method's mean error, and its root-mean-square error in a change, were: density 1% low and 5% (45 cases); Young's modulus 18% low and 21% (29 cases); index 1% high and 3% (34 cases); dielectric constant κ 3% low and 37% (76 cases); Tauc gap 13% low and 23% (31 cases, and 1 with no value). Over amorphous materials of all sorts, they were 1% high and 2% for 50 bond lengths, and 1% high and 13% for 53 coordination numbers. No formation energy or thermal conductivity was compared.", "properties": {"density": {"bar": "met", "least_change_taken_as_resolved": "12%"}, "Young's modulus": {"bar": "missed, with an error in a change of 21% (23% among films), against a bar of 11% and 64% for predicting no change", "least_change_taken_as_resolved": "26%"}, "refractive index": {"bar": "missed, with an error in a change of 4.1% among films, against a bar of 3.5% and 19% for predicting no change", "least_change_taken_as_resolved": "7%"}, "dielectric constant κ": {"bar": "missed, with an error in a change of 37% (45% among films), against a bar of 15% and 90% for predicting no change", "least_change_taken_as_resolved": "57%"}, "Tauc gap": {"bar": "missed, with an error in a change of 23%, against a bar of 9% and 39% for predicting no change", "least_change_taken_as_resolved": "26%"}, "mean bond length": {"bar": "missed, with an error in a change of 2.7% among films, against a bar of 2% and 22% for predicting no change", "least_change_taken_as_resolved": "4%"}, "mean coordination number": {"bar": "missed, with an error in a change of 13% (15% among films), against a bar of 10% and 69% for predicting no change", "least_change_taken_as_resolved": "17%"}}}, "known_limit": "In the comparison with measurements, five of nine films with much La or Zr had a calculated κ of 1.6 to 1.8 times the measured one, though two of LaLuO₃ had a third too little. So a rise in κ that comes from adding either may not be real.", "atoms_in_the_cell": {"Ba": 6, "La": 24, "N": 24, "O": 30, "Si": 6, "Y": 8}, "density_g_per_cm3": 5.58, "youngs_modulus_gpa": 77.949, "mean_coordination": 5.318, "mean_bond_length_angstrom": 2.418, "formation_energy_ev_per_atom": -2.527, "static_dielectric_constant": 21.503, "refractive_index": 2.289, "tauc_gap_ev": 3.07, "bulk_modulus_gpa": 83.703, "shear_modulus_gpa": 28.982, "electronic_dielectric_constant": 4.895, "hse06_gap_between_levels_at_gamma_ev": 2.737, "failures": [], "structure_from_the_learned_potential": {"cubic_cell_side_angstrom": 12.108, "positions_angstrom": {"Ba": [[0.644, 5.36, 0.345], [6.22, 10.047, 3.433], [11.56, 2.75, 5.009], [1.229, 8.279, 2.612], [6.174, 6.848, 3.653], [7.816, 2.238, 3.911]], "La": [[8.319, 2.943, 9.297], [6.016, 3.919, 0.267], [3.127, 4.522, 3.152], [3.311, 11.142, 11.721], [9.906, 10.208, 1.234], [5.629, 3.943, 6.312], [8.784, 5.734, 6.619], [10.129, 2.97, 0.515], [2.206, 0.428, 8.525], [11.871, 3.825, 8.727], [2.544, 2.472, 11.691], [3.324, 7.018, 5.909], [7.468, 0.651, 0.017], [3.123, 5.603, 9.238], [0.439, 9.428, 7.24], [2.96, 1.601, 5.567], [7.225, 10.451, 9.57], [2.908, 10.374, 4.898], [7.863, 7.35, 0.573], [0.5, 0.408, 1.691], [11.297, 11.857, 10.481], [9.782, 8.846, 4.796], [9.496, 12.086, 7.431], [9.262, 5.43, 2.916]], "N": [[4.651, 1.517, 7.561], [11.354, 7.135, 10.625], [5.146, 7.503, 7.614], [0.992, 0.286, 4.234], [7.94, 2.844, 11.55], [6.913, 0.732, 9.269], [6.123, 10.077, 7.482], [10.043, 5.832, 0.746], [9.91, 0.431, 0.513], [11.248, 10.455, 3.192], [1.294, 5.521, 7.66], [5.735, 8.398, 1.292], [1.467, 2.605, 7.237], [1.541, 4.443, 5.031], [4.668, 11.953, 4.513], [5.201, 9.431, 10.872], [11.116, 10.992, 5.983], [2.696, 10.492, 7.176], [10.626, 4.44, 6.821], [1.241, 8.126, 5.342], [8.589, 6.664, 10.493], [1.535, 0.585, 10.759], [7.112, 4.63, 8.046], [9.61, 10.436, 9.174]], "O": [[8.719, 8.516, 2.685], [4.293, 11.782, 9.518], [4.013, 3.159, 1.377], [2.78, 7.803, 9.979], [10.385, 1.564, 8.893], [7.582, 4.712, 4.86], [10.647, 7.779, 7.07], [7.745, 7.988, 8.162], [2.415, 9.108, 0.408], [2.792, 0.48, 1.388], [9.926, 3.264, 2.888], [10.345, 6.675, 4.508], [0.479, 2.656, 1.026], [11.874, 10.235, 0.121], [7.627, 10.005, 0.029], [1.742, 4.312, 10.476], [4.355, 2.709, 4.2], [7.879, 0.649, 5.891], [4.504, 5.479, 4.664], [5.474, 11.193, 0.96], [3.566, 4.472, 7.067], [4.715, 2.12, 10.433], [4.231, 8.586, 4.36], [2.725, 6.335, 1.558], [6.532, 1.741, 1.803], [7.302, 8.288, 5.615], [0.739, 10.245, 9.418], [5.135, 5.864, 10.968], [10.38, 4.44, 10.566], [7.098, 5.431, 1.68]], "Si": [[5.206, 1.116, 9.188], [10.091, 6.026, 11.109], [5.971, 9.73, 0.269], [1.929, 4.203, 6.711], [6.524, 8.47, 7.089], [11.839, 11.312, 4.507]], "Y": [[6.62, 6.377, 9.316], [4.117, 9.405, 8.684], [9.823, 8.163, 9.103], [0.847, 8.712, 10.9], [4.567, 1.184, 2.524], [5.9, 12.062, 6.482], [4.016, 7.569, 0.017], [12.042, 6.219, 5.971]]}}, "structure_relaxed_by_dft": {"cubic_cell_side_angstrom": 12.032, "positions_angstrom": {"Ba": [[0.634, 5.312, 0.371], [6.29, 10.001, 3.467], [11.473, 2.716, 4.979], [0.899, 8.084, 2.696], [6.166, 6.793, 3.627], [7.778, 2.252, 3.87]], "La": [[8.252, 2.877, 9.206], [5.97, 3.873, 0.289], [3.099, 4.465, 3.139], [3.212, 11.053, 11.641], [9.826, 10.132, 1.203], [5.561, 3.859, 6.245], [8.627, 5.714, 6.625], [10.044, 2.964, 0.496], [2.157, 0.442, 8.458], [11.8, 3.826, 8.676], [2.517, 2.469, 11.633], [3.354, 6.968, 5.887], [7.391, 0.647, 12.012], [3.092, 5.578, 9.189], [0.514, 9.365, 7.21], [2.926, 1.521, 5.544], [7.193, 10.36, 9.52], [2.908, 10.261, 4.759], [7.776, 7.281, 0.59], [0.454, 0.396, 1.679], [11.227, 11.811, 10.425], [9.744, 8.788, 4.771], [9.446, 11.996, 7.368], [9.319, 5.456, 2.927]], "N": [[4.615, 1.534, 7.518], [11.287, 7.104, 10.526], [5.112, 7.451, 7.612], [0.971, 0.304, 4.195], [7.881, 2.831, 11.441], [6.863, 0.706, 9.207], [6.121, 10.005, 7.426], [10.011, 5.827, 0.75], [9.821, 0.421, 0.494], [11.09, 10.411, 3.21], [1.282, 5.521, 7.614], [5.675, 8.368, 1.339], [1.425, 2.611, 7.177], [1.499, 4.458, 4.984], [4.685, 11.846, 4.452], [5.158, 9.362, 10.813], [11.099, 10.931, 6.004], [2.709, 10.489, 7.05], [10.531, 4.481, 6.708], [1.308, 8.154, 5.293], [8.524, 6.634, 10.432], [1.492, 0.631, 10.675], [7.02, 4.595, 8.018], [9.59, 10.357, 9.136]], "O": [[8.633, 8.411, 2.699], [4.243, 11.706, 9.442], [3.981, 3.108, 1.382], [2.752, 7.777, 9.903], [10.356, 1.556, 8.837], [7.56, 4.708, 4.844], [10.527, 7.721, 6.916], [7.698, 7.914, 8.133], [2.356, 9.026, 0.448], [2.741, 0.453, 1.382], [9.892, 3.264, 2.857], [10.767, 6.846, 4.089], [0.46, 2.641, 1.004], [11.816, 10.203, 0.137], [7.552, 9.967, 0.066], [1.682, 4.275, 10.385], [4.299, 2.646, 4.188], [7.827, 0.6, 5.828], [4.498, 5.409, 4.63], [5.38, 11.155, 0.953], [3.529, 4.457, 7.016], [4.693, 2.091, 10.407], [4.341, 8.533, 4.458], [2.699, 6.26, 1.567], [6.502, 1.731, 1.789], [7.31, 8.167, 5.608], [0.865, 10.203, 9.386], [5.087, 5.825, 10.949], [10.33, 4.428, 10.505], [7.11, 5.344, 1.685]], "Si": [[5.169, 1.113, 9.135], [10.024, 6.011, 11.042], [5.892, 9.683, 0.291], [1.898, 4.198, 6.657], [6.486, 8.393, 7.053], [11.757, 11.257, 4.502]], "Y": [[6.536, 6.343, 9.304], [4.078, 9.369, 8.644], [9.774, 8.105, 9.007], [0.843, 8.661, 10.863], [4.546, 1.124, 2.487], [5.838, 11.966, 6.444], [3.957, 7.511, 0.09], [11.961, 6.186, 5.906]]}}, "run_times": ["melt and quench on the learned potential PET-MAD-S 1.6 (with VASP's single points, to correct its pressure), 6 runs (96 to 103 atoms): 5,694 to 10,127 s each on 4 vCPUs (AMD EPYC, Intel Xeon).", "r²SCAN+rVV10 relaxation in VASP, 6 runs (96 to 103 atoms): 835 to 2,239 s each on 16 vCPUs (AMD EPYC, Intel Xeon).", "r²SCAN response to a field in VASP, 4 runs (96 to 100 atoms): 2,710 to 8,497 s each on 16 vCPUs (AMD EPYC, Intel Xeon).", "r²SCAN+rVV10 force constants in VASP, 4 runs (96 to 100 atoms): 939 to 2,131 s each on 16 vCPUs (AMD EPYC, Intel Xeon).", "r²SCAN+rVV10 elastic constants in VASP, 6 runs (96 to 103 atoms): 1,386 to 2,981 s each on 16 vCPUs (AMD EPYC, Intel Xeon).", "HSE06 levels in VASP, 4 runs (96 to 100 atoms): 448 to 602 s each on 16 vCPUs (AMD EPYC, Intel Xeon).", "r²SCAN optical spectrum in VASP, 4 runs (96 to 100 atoms): 1,304 to 3,119 s each on 16 vCPUs (AMD EPYC, Intel Xeon)."]}